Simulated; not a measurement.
{"series": "Interstitial Li at the 90° Shockley partial (single period) in diamond-cubic elements", "what_changes": "the host", "about": "These values are gathered from the members' own records, and the series may have further members that aren't given here. A pair of members is compared in the methods that have both. The methods disagree on it if two put it in opposite orders, each by more than any stated margin, and it's otherwise too close to tell if one is within that margin. Signs are counted likewise. A percentage is null where the mean size is within the margin. Agreement between methods doesn't show that they're right.", "quantities": [{"quantity": "the binding energy at the best place found, with the Fermi level at mid-gap unless a note says otherwise, in eV (positive for attraction)", "methods_and_checks": ["Plane-wave PAW DFT, on periodic arrays of dislocations 1 to 4 nm apart. r²SCAN relaxed the structures, and the other methods are single points. This kind of calculation missed its small check against measurements. In Si, r²SCAN binds neutral O 44% and neutral B 90% more strongly than measured, and neutral Au 53% more weakly, though measurements average over sites. A weaker check of sites, mostly against images of nitride alloys, passed with 9 of 10: in eight cases in GaN, AlN and diamond (four from one experiment) r²SCAN puts the solute on the observed side of the core, as its size alone would, and in GaN it picks the dislocation that gathers more Al, but not the one that gathers more Mg. Binding energies in other hosts, and the charge levels, are unchecked."], "members": [{"member": "Si", "note": "Its charge is +1 at the core and +1 in the perfect crystal. Its record lists doubts.", "r²SCAN": 0.32, "HSE06": 0.3, "dielectric-dependent r²SCAN hybrid": 0.32}, {"member": "Ge", "note": "Its charge is +1 at the core and +1 in the perfect crystal. Its record lists doubts.", "r²SCAN": 0.26, "HSE06": 0.23, "dielectric-dependent r²SCAN hybrid": 0.26}], "agreement": {"margin": 0.03, "all methods": {"on_each_member's_sign": {"agree": 2, "disagree": 0}, "on_each_pair's_order": {"agree": 1, "disagree": 0}}, "HSE06 against r²SCAN": {"on_each_member's_sign": {"agree": 2, "disagree": 0}, "on_each_pair's_order": {"agree": 1, "disagree": 0}, "mean_difference": -0.025, "mean_absolute_difference_as_percent_of_the_mean_size": 8.6, "mean_absolute_difference_in_changes_between_members_as_percent_of_their_mean_size": 16.7}, "dielectric-dependent r²SCAN hybrid against r²SCAN": {"on_each_member's_sign": {"agree": 2, "disagree": 0}, "on_each_pair's_order": {"agree": 1, "disagree": 0}, "mean_difference": 0.0, "mean_absolute_difference_as_percent_of_the_mean_size": 0.0, "mean_absolute_difference_in_changes_between_members_as_percent_of_their_mean_size": 0.0}}}]}